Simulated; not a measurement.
{"formula": "BeAl2O4", "space_group": "Pnma", "property": "an insulator's quasiparticle gap, as photoemission measures it", "method": {"name": "G₀W₀, starting from the crystal as relaxed in r²SCAN", "program": "dft", "settings": {"start": "HSE06"}, "as_run": ["G₀W₀ from HSE06, by the DFT code, on the structure that r²SCAN relaxed in the DFT code, with the screening's full dependence on frequency and without spin–orbit coupling or phonons."], "by_quantity": ["band gap, least direct gap: G₀W₀ from HSE06"], "in_general": "One step of many-body perturbation theory corrects a starting functional's band edges for screened exchange and correlation. Excitons, phonons and spin–orbit coupling, which usually lower absorption edges, are left out. Started from r²SCAN it averaged 0.1 eV above 24 simple solids' measured gaps, and started from HSE06 0.3, scattering by 0.2. From r²SCAN, shallow filled d levels left gaps too narrow, by 1.4 eV in CuCl and 0.5 in ZnO, probably partly because our basis is incomplete. The DFT code calculates the quasiparticle levels. Our own scripts extrapolate them in plane waves and k-points, interpolate the corrections onto the crystal's denser bands, and for heavy atoms may estimate spin–orbit coupling from its effect in r²SCAN."}, "notes": ["G₀W₀ from HSE06, by the DFT code, on the structure that r²SCAN relaxed in the DFT code, with the screening's full dependence on frequency and without spin–orbit coupling or phonons."], "structure": {"cell": {"a": 9.403, "b": 5.473, "c": 4.422}, "sites": [["Be", "4c", 0.0925, 0.25, 0.4328], ["Al", "4a", 0, 0, 0], ["Al", "4c", 0.2726, 0.25, 0.9949], ["O", "4c", 0.0903, 0.25, 0.7868], ["O", "4c", 0.4333, 0.25, 0.241], ["O", "8d", 0.1632, 0.0157, 0.2568]], "relaxed_in": "r²SCAN", "starting_structure": "a measured one from the Crystallography Open Database"}, "values": {"band_gap_by_G₀W₀_from_HSE06_in_eV": 10.34, "least_direct_gap_by_G₀W₀_from_HSE06_in_eV": 10.34, "excess_of_the_least_direct_gap_over_the_band_gap_by_G₀W₀_from_HSE06_in_eV": 0}, "notes_on_the_results": {"notes": ["Band gap by G₀W₀: 10.34 eV, direct, at Γ.", "In HSE06, G₀W₀'s two edge states lie 8.33 eV apart. With bare exact exchange in place of HSE06's exchange and correlation they would lie 17.4 eV apart, so screening takes back 7.1 eV. The quasiparticles' weights Z are 0.84 at the top and 0.87 at the bottom.", "Convergence: 32 k-points, with the screening and the empty bands cut off at 100 eV, give an unconverged 9.80 eV. Extrapolating the mesh, from 16 and 32 points, changes that by −0.01 eV. Extrapolating the basis, by runs with harder PAW files and cutoffs of up to 260 eV on a coarser mesh, from r²SCAN, and by a remainder that is fitted to higher cutoffs in small cells, changes it by +0.55 eV. The numerical error is about ±0.09 eV, mostly from the basis."], "on_the_method": {"caveats": ["The numerical error is about ±0.09 eV, mostly from the basis."], "uncertainty_of_the_calculation": {"band gap": "0.09 eV"}}}, "run_times": {"this_calculation": ["G₀W₀@HSE06 quasiparticle energies with their ground state (28 atoms, 16 k-points, 581 bands, 100 eV screening cutoff): 1.8 h on 4 vCPUs (AMD EPYC).", "G₀W₀@HSE06 quasiparticle energies with their ground state (28 atoms, 32 k-points, 581 bands, 100 eV screening cutoff): 9.1 min on 16 vCPUs (Intel Xeon).", "G₀W₀@r²SCAN quasiparticle energies with their ground state, 3 runs (28 atoms, 4 k-points): from 68 s (581 bands, 100 eV screening cutoff) to 11 min (1,195 bands, 165 eV screening cutoff) on 4 vCPUs (Intel Xeon), summing to 15 min.", "G₀W₀@r²SCAN quasiparticle energies with their ground state (28 atoms, 4 k-points, 2,266 bands, 260 eV screening cutoff): 7.4 min on 16 vCPUs (AMD EPYC).", "r²SCAN single point with band energies (28 atoms, 48 k-points, bands at 8 k-points): 8 s on 4 vCPUs (Intel Xeon).", "Together these used 13 vCPU-hours."]}}